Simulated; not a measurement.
{"formula": "HfTi3Rh2", "space_group": "P4mm", "property": "relaxed structure and formation energy", "method": {"name": "r²SCAN", "program": "dft", "known_error": "On alloys and other crystals with few anions or none in our tests, it missed measured formation enthalpies by 0.05 eV per atom and volumes by 1.5% on average. Its competing phases and elements may have used any of our builds. Put on one zero, their energies agreed within 0.13 meV per atom in nine of ten, but about one magnetic run in fifty ended in another state."}, "notes": ["A learned potential took the relaxation's first steps, and DFT finished it. No distortion of lower symmetry was looked for, except any that an order of spins or orbitals brings, so the crystal may be unstable against one.", "The values with spin–orbit coupling rest on a further run, with no atom moved. All the others leave it out.", "The hull is built from a list of measured and predicted phases of these elements, in the same method. Most of those were relaxed by a learned potential and then loosely by DFT, which in a few left the potential's cell as it was.", "In our tests the cohesive energies of 22 transition metals missed by 0.4 eV per atom on average, and a compound carries its elements' errors in proportion.", "The states at the Fermi level are averaged over about 0.1 eV.", "A label such as Ti1 counts that element's sites, in the structure's order.", "The formation energy is relative to hcp Hf, ω-Ti (lower in r²SCAN than its usual form) and fcc Rh.", "Our list of phases has no other structure of this formula, so none was compared."], "values": {"formation_energy_eV_per_atom": -0.639, "energy_above_hull_meV_per_atom": 21, "cohesive_energy_eV_per_atom": 5.86, "band_gap_eV": 0.0, "states_at_fermi_level_per_eV_per_atom": 0.46, "unenhanced_sommerfeld_coefficient_mJ_per_K2_per_mol_of_atoms": 1.09, "density_g_per_cm3": 9.1, "volume_Å3_per_atom": 16.06, "magnetic_order": "none", "formation_energy_with_spin_orbit_eV_per_atom": -0.641, "band_gap_with_spin_orbit_eV": 0.0, "states_at_fermi_level_with_spin_orbit_per_eV_per_atom": 0.46, "dimensions_of_bonding": 3, "is_polar": true, "nearest_neighbours_Å": {"Ti–Rh": 2.67, "Hf–Rh": 2.81}, "neighbours": {"Hf": "4 Rh at 2.81 Å, 5 Ti (4 at 2.91 and 1 at 3.29 Å) and 4 Hf at 3.10 Å", "Ti1": "5 Rh (4 at 2.67 and 1 at 3.27 Å), 8 Ti (4 at 2.78 and 4 at 3.10 Å) and 1 Hf at 3.29 Å", "Ti2": "5 Rh (4 at 2.68 and 1 at 3.25 Å) and 9 Ti (4 at 2.78, 4 at 3.10 and 1 at 3.14 Å)", "Ti3": "4 Rh at 2.70 Å, 4 Hf at 2.91 Å and 5 Ti (4 at 3.10 and 1 at 3.14 Å)", "Rh1": "9 Ti (4 at 2.68, 4 at 2.70 and 1 at 3.27 Å) and 4 Rh at 3.10 Å", "Rh2": "5 Ti (4 at 2.67 and 1 at 3.25 Å), 4 Hf at 2.81 Å and 4 Rh at 3.10 Å"}, "lowest_mixture_of_other_formulas": [{"formula": "Ti2Rh", "space_group": "I4/mmm", "share_of_atoms": 0.75, "formation_energy_eV_per_atom": -0.667, "structure_is_from": "the Materials Project"}, {"formula": "Hf2Rh", "space_group": "I4/mmm", "share_of_atoms": 0.25, "formation_energy_eV_per_atom": -0.641, "structure_is_by_analogy": true}], "energy_above_that_mixture_meV_per_atom": 21}, "structure": {"cell": {"a": 3.095, "c": 10.058}, "sites": [["Hf", "1a", 0, 0, 0], ["Ti", "1a", 0, 0, 0.3276], ["Ti", "1b", 0.5, 0.5, 0.4981], ["Ti", "1b", 0.5, 0.5, 0.8099], ["Rh", "1a", 0, 0, 0.6526], ["Rh", "1b", 0.5, 0.5, 0.1748]], "relaxed_in": "r²SCAN", "before_relaxation": {"source": "a calculated one from the Open Quantum Materials Database", "space_group": "P4mm", "cell": {"a": 3.104, "c": 10.034}, "sites": [["Hf", "1a", 0, 0, 0], ["Ti", "1a", 0, 0, 0.3292], ["Ti", "1b", 0.5, 0.5, 0.4971], ["Ti", "1b", 0.5, 0.5, 0.81], ["Rh", "1a", 0, 0, 0.6523], ["Rh", "1b", 0.5, 0.5, 0.1757]]}}, "notes_on_the_results": {"notes": ["No lower state came from starting with parallel or opposed spins."]}, "run_times": {"relaxation_and_ground_state": ["The learned potential PET-MAD, first guess at the structure, which DFT may not use (6 atoms): 14 s on 4 vCPUs (Intel Xeon).", "r²SCAN single point, 11 runs: from 8 s (6 atoms, 324 k-points, light settings) to 55 s (12 atoms, 192 k-points, spin-polarised, light settings) on 4 vCPUs (AMD EPYC), summing to 3.9 min.", "r²SCAN single point (12 atoms, 192 k-points, spin-polarised, light settings): 18 s on 16 vCPUs (AMD EPYC).", "r²SCAN relaxation (6 atoms, 392 k-points, 5 steps): 18 s on 4 vCPUs (AMD EPYC).", "r²SCAN relaxation (6 atoms, 968 k-points, 5 steps): 10 s on 16 vCPUs (AMD EPYC).", "r²SCAN single point with band energies (6 atoms, 486 k-points, bands at 234 k-points): 22 s on 4 vCPUs (AMD EPYC).", "r²SCAN single point with density of states (6 atoms, 200 k-points, 1,600-point k-mesh for the density of states): 17 s on 4 vCPUs (AMD EPYC).", "r²SCAN+SOC single point with density of states (6 atoms, 200 k-points, 1,600-point k-mesh for the density of states): 20 s on 16 vCPUs (AMD EPYC).", "Together these used 33 vCPU-minutes."]}}